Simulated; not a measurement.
{"formula": "CdGa2Se2S2", "space_group": "C2", "property": "band gap", "method": {"name": "HSE06, without phonons or spin–orbit coupling, but for the values that name the coupling", "program": "dft", "known_error": "In our tests on 150 semiconductors to which it gave 1 to 4 eV, HSE06 missed the measured gap by 0.3 eV on average, and was up to about 1 eV too narrow in ionic ones."}, "notes": ["In our tests on 16 gaps under 4 eV, HSE06 with the coupling was 0.2 eV narrower than measured on average, and it can be 1 eV narrower in an ionic crystal."], "values": {"band_gap_eV": 2.79, "gap_type": "direct", "valence_top_at": "Γ", "conduction_bottom_at": "Γ", "least_direct_gap_eV": 2.79, "band_gap_with_spin_orbit_eV": 2.73}, "measured": ["Measured on CdGa2S2Se2 (phase not stated): band gap 2.67 eV (300 K, direct, absorption)."], "structure": {"cell": {"a": 7.922, "b": 10.425, "c": 5.606, "beta": 133.69}, "sites": [["Cd", "2a", 0, 0, 0], ["Ga", "2a", 0, 0.4976, 0], ["Ga", "2b", 0, 0.7409, 0.5], ["Se", "4c", 0.2211, 0.3551, 0.4676], ["S", "4c", 0.2239, 0.6308, 0.989]], "relaxed_in": "r²SCAN+rVV10", "starting_structure": "a calculated one from the Materials Project"}, "ground_state": {"method": "r²SCAN+rVV10", "program": "dft", "energy_above_hull_meV_per_atom": 3, "band_gap_eV": 2.26, "magnetic_order": "none"}, "notes_on_the_results": {"notes": ["The gap with spin–orbit coupling is HSE06's, less the 0.06 eV that the coupling takes from the gap in r²SCAN on this structure."]}, "run_times": {"this_property": ["HSE06 single point with band energies (7 atoms, 60 k-points, bands at 3 k-points): 23 s on 16 vCPUs (Intel Xeon).", "r²SCAN single point, 2 runs (7 atoms): 7 s (60 k-points) and 39 s (245 k-points) on 4 vCPUs (Intel Xeon).", "r²SCAN single point with band energies, 2 runs (7 atoms, 60 k-points): 6 s (bands at 5 k-points) and 18 s (bands at 121 k-points) on 4 vCPUs.", "r²SCAN+SOC single point with band energies (7 atoms, 60 k-points, with a search for the band edges over many further k-points): 20 s on 16 vCPUs (AMD EPYC).", "Together these used 16 vCPU-minutes.", "Of these, the runs added for a study of the band edges with spin–orbit coupling (methods run: r²SCAN, r²SCAN+SOC) used 10 vCPU-minutes.", "A calculation may also rest on runs that weren't added for it."]}}